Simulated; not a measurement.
{"formula": "ErAl3(BO3)4", "space_group": "R32", "property": "phonon spectrum", "method": {"name": "harmonic phonons by finite displacements in r²SCAN", "program": "Our DFT code for the forces and phonopy 4.13 for the interpolation, with our own scripts for the force constants and sums", "known_error": "In our tests of r²SCAN on insulators without moments, the highest optical frequency at Γ, without any longitudinal shift, was typically 1.3% from the measured one (91 crystals) and the entropy at 298 K 1.2% (62), with nine in ten within about 6 and 4%, but one soft polar mode was 30% too low."}, "notes": ["The force constants are from frozen waves at 4 distinct wavevectors, on a superlattice that is at least 11 Å across.", "The LO–TO splitting is from Born charges and ε∞ found by perturbation theory in our DFT code with r²SCAN.", "The optical frequencies at Γ are without the shift of the longitudinal modes.", "The sums over the modes are given whether or not the crystal survives to each temperature, and leave out anharmonicity and thermal expansion.", "The sums also lack the part of the 4f electrons that are held in the core.", "An instability between the calculated wavevectors could be missed, as could a weak one to a uniform strain.", "The Debye temperature is that of a Debye spectrum with the same mean frequency, and can lie far from the usual one, which rests on the sound waves.", "The dispersion's lines are in the reciprocal axes of the conventional cell, and run from Γ up to the wave that doubles the primitive cell. A point with * is interpolated, which is least sure for the lowest branches, and can make a real mode imaginary. At ζ = 0 the longitudinal modes have their shift for that direction.", "Wavevectors q are in the reciprocal axes of the conventional cell. After ≡ comes the shortest equivalent one.", "Our tests of these vibrations against measurement had no crystal with a partly filled 4f shell in the core.", "The remaining notes are on the crystal's structure and ground state.", "Er is calculated as trivalent, with its 4f electrons held in the core, so their moment and levels are left out. Its PAW file is pslibrary's, regenerated with an added f projector that was set by agreement with VASP.", "The gap in r²SCAN is usually too narrow, but the 4f levels that are left out, above all Pr's and Tb's, can really lie inside a wide gap, and make the real one narrower still."], "structure": {"cell": {"a": 9.269, "c": 7.2}, "sites": [["Er", "3a", 0, 0, 0], ["Al", "9d", 0.5556, 0, 0], ["B", "3b", 0, 0, 0.5], ["B", "9e", 0.4435, 0, 0.5], ["O", "9e", 0.5918, 0, 0.5], ["O", "9e", 0.8512, 0, 0.5], ["O", "18f", 0.0328, 0.2159, 0.1867]], "relaxed_in": "r²SCAN", "starting_structure": "a measured one from the Crystallography Open Database"}, "values": {"has_imaginary_modes": false, "highest_frequency_cm-1": 1468, "optical_frequencies_at_gamma_cm-1": [74, 104, 104, 220, 231, 231, 237, 261, 261, 265, 295, 305, 305, 327, 341, 341, 376, 376, 383, 396, 398, 398, 423, 423, 463, 487, 487, 495, 498, 498, 533, 533, 559, 613, 613, 666, 674, 678, 679, 679, 709, 709, 758, 758, 770, 975, 997, 997, 1023, 1268, 1268, 1303, 1303, 1314, 1330, 1347, 1347], "highest_longitudinal_frequency_at_gamma_cm-1": 1468, "frequencies_at_zone_boundary_cm-1": {"q = (1/2, 0, 1/2)": [65, 80, 128, 164, 172, 178, 211, 221, 244, 255, 270, 273, 290, 302, 306, 324, 326, 333, 339, 354, 366, 389, 393, 406, 407, 418, 425, 461, 476, 485, 493, 503, 506, 517, 524, 547, 618, 636, 652, 668, 684, 693, 703, 710, 741, 742, 762, 801, 977, 1003, 1015, 1017, 1268, 1271, 1297, 1312, 1325, 1342, 1361, 1398], "q = (0, 1/2, 1) ≡ (1/2, 1/2, 0)": [67, 99, 113, 132, 199, 206, 221, 239, 257, 271, 273, 288, 288, 305, 310, 326, 340, 343, 358, 362, 374, 380, 395, 405, 415, 429, 432, 440, 459, 482, 482, 489, 497, 503, 517, 537, 632, 634, 648, 676, 683, 686, 705, 711, 720, 749, 774, 783, 992, 1006, 1008, 1025, 1240, 1255, 1280, 1319, 1330, 1350, 1358, 1465], "q = (0, 0, 3/2) ≡ (0, 1, 1/2)": [102, 111, 111, 190, 190, 208, 208, 218, 281, 281, 281, 285, 285, 288, 314, 314, 360, 364, 364, 364, 382, 382, 383, 408, 408, 415, 432, 443, 443, 454, 485, 485, 504, 535, 540, 540, 627, 627, 657, 675, 675, 692, 718, 718, 726, 726, 770, 775, 986, 1017, 1017, 1030, 1238, 1238, 1250, 1301, 1301, 1400, 1422, 1422]}, "dispersion_cm-1": {"(ζ, 0, 0)": {"ζ = 0": [0, 0, 0, 74, 104, 119, 220, 231, 232, 237, 261, 261, 265, 295, 305, 306, 327, 341, 347, 376, 383, 388, 396, 398, 399, 423, 425, 463, 487, 487, 495, 498, 532, 533, 559, 603, 613, 632, 666, 674, 678, 679, 679, 709, 715, 758, 768, 770, 975, 997, 998, 1023, 1268, 1294, 1303, 1314, 1322, 1330, 1347, 1468], "ζ = 3/4*": [91, 103, 105, 119, 194, 209, 221, 238, 240, 261, 275, 287, 293, 305, 319, 336, 338, 348, 350, 359, 372, 381, 388, 403, 421, 429, 436, 445, 459, 472, 478, 481, 502, 514, 529, 550, 611, 632, 641, 675, 683, 697, 705, 714, 724, 751, 761, 796, 984, 1008, 1014, 1024, 1242, 1256, 1272, 1309, 1317, 1357, 1385, 1457], "ζ = 3/2": [67, 99, 113, 132, 199, 206, 221, 239, 257, 271, 273, 288, 288, 305, 310, 326, 340, 343, 358, 362, 374, 380, 395, 405, 415, 429, 432, 440, 459, 482, 482, 489, 497, 503, 517, 537, 632, 634, 648, 676, 683, 686, 705, 711, 720, 749, 774, 783, 992, 1006, 1008, 1025, 1240, 1255, 1280, 1319, 1330, 1350, 1358, 1465]}, "(ζ, ζ, 0)": {"ζ = 0": [0, 0, 0, 74, 104, 119, 220, 231, 232, 237, 261, 261, 265, 295, 305, 306, 327, 341, 347, 376, 383, 388, 396, 398, 399, 423, 425, 463, 487, 487, 495, 498, 532, 533, 559, 603, 613, 632, 666, 674, 678, 679, 679, 709, 715, 758, 768, 770, 975, 997, 998, 1023, 1268, 1294, 1303, 1314, 1322, 1330, 1347, 1468], "ζ = 1/3*": [59, 90, 105, 121, 168, 198, 226, 250, 253, 259, 271, 272, 283, 307, 307, 326, 330, 348, 350, 357, 370, 388, 393, 399, 411, 423, 441, 443, 463, 468, 480, 499, 510, 512, 537, 557, 628, 633, 653, 676, 681, 684, 695, 713, 719, 751, 772, 780, 984, 1004, 1016, 1020, 1253, 1259, 1285, 1318, 1330, 1344, 1356, 1465], "ζ = 1/2": [67, 99, 113, 132, 199, 206, 221, 239, 257, 271, 273, 288, 288, 305, 310, 326, 340, 343, 358, 362, 374, 380, 395, 405, 415, 429, 432, 440, 459, 482, 482, 489, 497, 503, 517, 537, 632, 634, 648, 676, 683, 686, 705, 711, 720, 749, 774, 783, 992, 1006, 1008, 1025, 1240, 1255, 1280, 1319, 1330, 1350, 1358, 1465]}, "(0, 0, ζ)": {"ζ = 0": [0, 0, 0, 92, 104, 104, 220, 231, 231, 238, 261, 261, 265, 305, 305, 307, 331, 341, 341, 376, 376, 396, 398, 398, 418, 423, 423, 479, 487, 487, 498, 498, 519, 533, 533, 559, 613, 613, 667, 674, 679, 679, 709, 709, 746, 758, 758, 860, 975, 997, 997, 1023, 1268, 1268, 1303, 1303, 1314, 1331, 1347, 1347], "ζ = 3/4*": [97, 106, 113, 116, 182, 202, 227, 245, 256, 258, 260, 278, 281, 295, 313, 315, 326, 345, 348, 352, 366, 387, 391, 410, 411, 434, 451, 454, 470, 478, 487, 494, 497, 500, 524, 538, 595, 633, 635, 678, 683, 704, 707, 716, 730, 752, 757, 826, 982, 1003, 1009, 1024, 1244, 1259, 1280, 1314, 1319, 1338, 1381, 1431], "ζ = 3/2": [102, 111, 111, 190, 190, 208, 208, 218, 281, 281, 281, 285, 285, 288, 314, 314, 360, 364, 364, 364, 382, 382, 383, 408, 408, 415, 432, 443, 443, 454, 485, 485, 504, 535, 540, 540, 627, 627, 657, 675, 675, 692, 718, 718, 726, 726, 770, 775, 986, 1017, 1017, 1030, 1238, 1238, 1250, 1301, 1301, 1400, 1422, 1422]}}, "density_of_states": {"bin_width_cm-1": 100, "percent_of_modes": [3, 6, 14, 16, 14, 7, 10, 10, 0, 2, 5, 0, 5, 7, 2]}, "mean_frequency_cm-1": 587, "mean_frequency_by_element_cm-1": {"Er": 121, "Al": 424, "B": 920, "O": 555}, "debye_temperature_of_the_mean_frequency_K": 1125, "widest_gap_cm-1": 204, "branch_groups": [{"branches": 48, "range_cm-1": [0, 860], "kinetic_energy_percent": {"O": 62, "Al": 19, "B": 13}}, {"branches": 4, "range_cm-1": [975, 1030], "kinetic_energy_percent": {"O": 97}}, {"branches": 8, "range_cm-1": [1234, 1468], "kinetic_energy_percent": {"B": 71, "O": 28}}], "zero_point_energy_meV_per_atom": 109.1, "vibrational_free_energy_meV_per_atom": {"50 K": 109, "100 K": 108, "200 K": 104, "298 K": 94, "600 K": 37, "1000 K": -88}, "vibrational_entropy_J_per_K_mol_atoms": {"50 K": 0.5, "100 K": 2.1, "200 K": 6.8, "298 K": 11.8, "600 K": 24.2, "1000 K": 35.4}, "isochoric_heat_capacity_J_per_K_mol_atoms": {"50 K": 1.1, "100 K": 4.0, "200 K": 10.2, "298 K": 14.5, "600 K": 20.6, "1000 K": 23.1}, "isochoric_specific_heat_at_298_K_J_per_g_K": 0.599, "mean_on_site_force_constant_N_per_m": {"Er": 212, "Al": 323, "B": 647, "O": 383}, "rms_displacement_along_one_axis_at_298_K_Å": {"Er": 0.071, "Al": 0.058, "B": 0.063, "O": 0.071}, "rms_displacement_along_one_axis_at_0_K_Å": {"Er": 0.032, "Al": 0.042, "B": 0.049, "O": 0.052}, "rms_displacement_by_axis_at_298_K_Å": {"Er": {"c": 0.069, "perpendicular to c": 0.072}, "Al": {"c": 0.061, "perpendicular to c": 0.057}, "B": {"c": 0.07, "perpendicular to c": 0.059}, "O": {"c": 0.079, "perpendicular to c": 0.067}}}, "ground_state": {"method": "r²SCAN", "program": "our DFT code", "energy_above_hull_meV_per_atom": 0, "magnetic_order_without_4f_moments": "none"}, "notes_on_the_results": {"notes": ["The zone's boundary is listed only where a wave doubles the cell. The softest mode there has 78% of its kinetic energy on Er and 16% on O. Er moves furthest."]}, "run_times": {"this_property": ["Our DFT code, r²SCAN single point, 27 runs (20 atoms, 4×4×4 k-mesh): 15 to 24 s each on 4 vCPUs (AMD EPYC), summing to 8.9 min.", "Our DFT code, r²SCAN single point, 75 runs (40 atoms, 32 k-points): 7 to 20 s each on 16 vCPUs (AMD EPYC), summing to 17 min.", "Our DFT code, r²SCAN DFPT permittivity and Born charges with their ground state (20 atoms, 4×4×4 k-mesh): 60 s on 16 vCPUs (AMD EPYC).", "phonopy, phonon spectrum and thermal properties from given force constants (20 atoms): 4 s on 4 vCPUs (AMD EPYC).", "phonopy, phonon density of states from given force constants (20 atoms): 2 s on 4 vCPUs (AMD EPYC).", "phonopy, phonon dispersion from given force constants (20 atoms): 2 s on 4 vCPUs (AMD EPYC).", "Together these used 5.3 vCPU-hours."]}}